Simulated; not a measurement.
{"formula": "V2Ni9Pd", "space_group": "P4/mmm", "property": "magnetic ground state among collinear orders", "method": {"name": "r²SCAN", "program": "dft", "known_error": "On metals of V to Ni other than oxides and halides in our tests, it told rightly whether a magnet has a net moment or is an antiferromagnet in 82 of 96, made strong magnets' net moments 14% too large on average, and gave moments to 13 of 22 that have no magnetic order. Its competing phases and elements may have used any of our builds. Put on one zero, their energies agreed within 0.13 meV per atom in nine of ten, but about one magnetic run in fifty ended in another state."}, "notes": ["The moments are spins alone, and a site's is that within a sphere whose radius is about 0.4 of its atom's shortest bond.", "A label such as Ni1 counts that element's sites, in the structure's order.", "Plain r²SCAN's moments in the antiferromagnetic metals that we tested were about right where the measured ones are large, but 1 to 2 μB too high where those are about 2 μB or less. Plain r²SCAN also gives moments, small or large, to many metals that have no magnetic order."], "caution": "Some of these results are doubtful; see the notes after them.", "structure": {"cell": {"a": 3.544, "c": 10.611}, "sites": [["V", "2g", 0, 0, 0.3298], ["Ni", "1c", 0.5, 0.5, 0], ["Ni", "2e", 0, 0.5, 0.5], ["Ni", "2h", 0.5, 0.5, 0.339], ["Ni", "4i", 0, 0.5, 0.1779], ["Pd", "1a", 0, 0, 0]], "relaxed_in": "r²SCAN", "starting_structure": "a calculated one from the Alexandria database"}, "values": {"magnetic_order": "antiferromagnetic", "kind_of_order_is_decided_in_this_method": true, "net_moment_μB_per_formula_unit": 0.0, "site_moments_μB": {"Ni1": [0.55, -0.55]}, "list_of_orders": [{"order": "the ground state's order (spins opposed in half of the Ni1–Ni1 pairs at 3.54 Å and none at 10.61 Å)", "energy_meV_per_magnetic_atom": -0.1}, {"order": "no moments", "energy_meV_per_magnetic_atom": 0}, {"order": "spins opposed in half of the Ni1–Ni1 pairs at 3.54 Å and all at 10.61 Å", "energy_meV_per_magnetic_atom": 0.3}]}, "ground_state": {"method": "r²SCAN", "program": "dft", "energy_above_hull_meV_per_atom": 34}, "notes_on_the_results": {"notes": ["By their coarse meshes of k-points, the list's energies can be several meV off.", "Spins are opposed in half of the Ni1–Ni1 pairs at 3.54 Å and in all at 5.01 Å. The spins form alternating (100) layers, 3.5 Å apart. Only some starts reach its moments, and DFT often gives such a metal moments that the real one lacks, so this one's may not be real.", "This is the lowest state found from ten collinear starts. The list's distances and energies, per magnetic atom, are from rougher runs with fewer k-points, on the structure relaxed from parallel spins. With the full k-points, and relaxed only where that promised a gain, this state lies 6.2 meV per magnetic atom below the state without moments. Relaxing this order promised next to no gain, so its structure is the one to which the parallel start relaxed. The atoms that count as magnetic here are 1/9 of the Ni."]}}